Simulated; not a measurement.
{"formula": "Ni6InTe2", "space_group": "I4mm", "property": "magnetic ground state among collinear orders", "method": {"name": "r²SCAN", "program": "dft", "known_error": "On metals of V to Ni other than oxides and halides in our tests, it told rightly whether a magnet has a net moment or is an antiferromagnet in 82 of 96, made strong magnets' net moments 14% too large on average, and gave moments to 13 of 22 that have no magnetic order. Its competing phases and elements may have used any of our builds. Put on one zero, their energies agreed within 0.13 meV per atom in nine of ten, but about one magnetic run in fifty ended in another state."}, "notes": ["The moments are spins alone, and a site's is that within a sphere whose radius is about 0.4 of its atom's shortest bond.", "A label such as Ni3 counts that element's sites, in the structure's order.", "The values with spin–orbit coupling rest on a further run, with no atom moved and the spins started along c. All the others leave it out.", "Plain r²SCAN's moments in the antiferromagnetic metals that we tested were about right where the measured ones are large, but 1 to 2 μB too high where those are about 2 μB or less. Plain r²SCAN also gives moments, small or large, to many metals that have no magnetic order."], "caution": "Some of these results are doubtful; see the notes after them.", "values": {"magnetic_order": "antiferromagnetic", "kind_of_order_is_decided_in_this_method": false, "net_moment_μB_per_formula_unit": 0.0, "site_moments_μB": {"Ni3": [0.15, -0.15], "Ni4": [0.26, -0.26]}, "with_spin_orbit": {"sizes_of_spin_moments_μB": {"Ni": {"from": 0.01, "to": 0.24}}}, "without_it_on_the_same_k_points": {"sizes_of_spin_moments_μB": {"Ni": {"from": 0.01, "to": 0.25}}}, "list_of_orders": [{"order": "parallel spins on Ni4 with Ni3 opposed", "energy_meV_per_magnetic_atom": 0}, {"order": "the ground state's order (spins opposed in all of the Ni4–Ni4 pairs at 9.63 Å)", "energy_meV_per_magnetic_atom": 0.3}, {"order": "no moments", "energy_meV_per_magnetic_atom": 1.1}]}, "structure": {"cell": {"a": 3.761, "c": 19.253}, "sites": [["Ni", "2a", 0, 0, 0], ["Ni", "2a", 0, 0, 0.3064], ["Ni", "4b", 0, 0.5, 0.0938], ["Ni", "4b", 0, 0.5, 0.4042], ["In", "2a", 0, 0, 0.4989], ["Te", "2a", 0, 0, 0.1761], ["Te", "2a", 0, 0, 0.8152]], "relaxed_in": "r²SCAN", "starting_structure": "a calculated one, made by putting other elements into a structure from the Materials Project or the Crystallography Open Database and relaxing it with the learned potential PET-OMat"}, "ground_state": {"method": "r²SCAN", "program": "dft", "energy_above_hull_meV_per_atom": 38}, "notes_on_the_results": {"notes": ["By their coarse meshes of k-points, the list's energies can be several meV off.", "The magnetic order is undecided, since the lowest states are too close to rank with confidence. The values are for one of them. Spins are parallel out to 2.66 Å, and opposed in all of the Ni3–Ni4 pairs at 3.65 Å and in none of the Ni3–Ni3 pairs at 3.76 Å. The spins form (001) layers 3.6 to 6.0 Å apart, two up and two down. DFT often gives a metal weak moments that the real one lacks, so this one's may not be real.", "This is the lowest state found from ten collinear starts. The list's distances and energies, per magnetic atom, are from rougher runs with fewer k-points, on the structure relaxed from parallel spins. With the full k-points, and relaxed only where that promised a gain, this state lies 0.4 meV per magnetic atom below the state whose large Ni spins are parallel. Relaxing this order promised next to no gain, so its structure is the one to which the parallel start relaxed. The atoms that count as magnetic here are 2/3 of the Ni."]}}